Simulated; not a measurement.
{"film": "Ru", "face": "Ru(0001)", "precursor": "RuCl4", "co_reactants": ["Al(CH3)3"], "about": "A calculated cycle of thermal atomic layer deposition (ALD), in growth on one face of the film itself, so it says nothing of nucleation on another material. Its values are calculated, and use a measurement only where they say so. The precursor and the process may never have been tried, and volatility wasn't calculated. * marks an adsorbed species, (g) a gas and (s) a solid. Formulas show which atoms are joined, and no multiple bonds.", "caveat": "In rev-vdW-DF2's tests of this slab with Cl, CO and an adatom, a finer k-mesh than the energies' moved an energy of adsorption by up to 0.01 eV (0.5%), a wider cell (where the site was the same) by 0.01 eV (0.6%), and more held layers by 0.07 eV (3.3%), where the percentages are of those energies' mean size.", "series": ["Thermal ALD on Ru(0001) with Al(CH3)3, in which the metal's precursor changes", "Thermal ALD on Ru(0001) from RuCl4, in which the co-reactant changes", "Thermal ALD from RuCl4 and Al(CH3)3, in which the film or its face changes"], "conditions": "RuCl4 at 10 Pa for 2 s, then Al(CH3)3 at 100 Pa for 10 s, each followed by 5 s in vacuum. Single RuCl4 units are in equilibrium with larger molecules, which are taken to land as such units with no barrier. Single Al(CH3)3 units are in equilibrium with larger molecules, which are taken to land as such units with no barrier.", "method": {"slab": "The slab was cut from the crystal at rev-vdW-DF2's lattice (a = 2.711, c = 4.276 Å), and is 6.4 Å thick, with its lowest 50% of atoms held.", "dft": "Plane-wave PAW DFT in our DFT code. Each adsorbed fragment and each step was calculated alone on a slab about 11 to 14 Å wide. Learned potentials proposed poses and paths, and rev-vdW-DF2 gave the structures and the adsorbates' harmonic vibrations. r²SCAN+rVV10, optB88-vdW and RPBE are single points on those. optB88-vdW is close kin to rev-vdW-DF2, so their agreement shows little. RPBE has no dispersion, and can leave a molecule unbound on those structures, which acts as a false barrier to its landing, so its kinetics means little for bulky precursors.", "network": "The steps were listed by rule: the loss of each ligand, the scissions of small fragments, chosen transfers of H and of ligands, and the ways to volatile products. A step outside that list may be faster. A metal complex or silane that any of our cycles doses is taken only in the pose in which it lands, even where a step makes it on the face. Some have a form that is lower by 0.2 to about 2 eV, so such a step can be far too slow. No step here joins C* to C2*, which can matter. The co-reactant by itself runs on all this cycle's steps, which depend on the precursor's ligands, so its own deposit, and whether growth counts as self-limited, can differ greatly between cycles on one face.", "rates": "Harmonic transition-state theory, on the adsorbates' own modes less a saddle's lowest, with those under 50 cm⁻¹ raised to that, and ideal gases with their full entropy. There's no tunnelling, and equivalent paths count once. Diffusion and a molecule's landing in its adsorbed state are assumed to have no barrier. An atom joins or leaves a solid, with no barrier, as a bare adatom. On a flat face a lone one usually lies well above the solid, so the last ligand may leave more easily at a real step or island. A metal atom can also do so with one of the face's O, as at a kink, and in a further run with one halogen. Either can give etching, which may or may not be real. Where DFT's layers of a compound film's own elements, or of Al or Zn, gather into islands, atoms also pass straight between those and the solids, which can speed etching as well as growth, though a step's values are a lone adatom's. Other atoms first have to leave theirs.", "simulation": "Our own mean-field rate equations, with 15 sites a nm² and nothing fitted to measurements, ran from the clean face for up to 100 cycles. Residues can go on building up for thousands, so even a growth that isn't marked as still changing may later fall, or stop. By-products never return, one with a metal, Si or B but no C or H leaves no faster than its vapour pressure in that functional allows (where it isn't also a reactant, and the calculated solids and 100 Pa of O2 can make it up; RPBE's is often many powers of ten above the others', and can give false etching), and the face keeps its structure. In a cycle, residues stay on top and block the face, and a solid that their chemical potentials favour is only noted. The precursor was also run by itself, on the steps that all its cycles on this face share, and once more with its metal's carbides, nitrides, oxides and phosphides free to grow and one atomic layer of the film within reach. Any carbon of its own can also become graphite, with no barrier, in a third such run, and in no other. In those three its own O, and its N except on a nitride, are crowded as its other fragments are. No other solid has a surface of its own, so the model can miss the growth of an oxide that ends a real window. The cycles ended sooner only where they repeated exactly, or were very slow to integrate. Any others are marked as still changing if their deposit varied by over 5% plus 0.005 atoms a nm² in the last 30, unless they swing. A swing's mean can depend on the time steps. Bare foreign adatoms that are under 1e-20 a site name no solid, unless the face also holds islands of them, or bare carbon chains. A gas whose solids weren't calculated is assumed to have another halide's vapour pressure: RuCl3 takes RuI3's. In rev-vdW-DF2 at 300 °C, 37 pairs of one metal's like chlorides, bromides and iodides, of which at least one was under 100 Pa, differed by a mean 0.8 powers of ten (6% of the free energy of vaporisation), and Mo's and Rh's fluorides by up to 4.", "crowding": "A fragment's binding weakens as in DFT's layers of it, or of one with the same two or more atoms other than H, and steeply beyond the densest, which a small cell can make too sharp for a large ligand. Any other, and NH3, is raised by the layer's spreading pressure times its van der Waals footprint, and if it's volatile by at most its binding. Any attraction in DFT's layers is left out, unless single atoms gather into islands. A gas with a calculated vapour pressure counts as volatile above 1e-4 Pa, a sharp switch that can itself start or stop the growth. Only this cycle's own layers lend their curves, so another cycle on this face may crowd the same fragment differently. A molecule that may lie on top of the layer takes almost no room, so one that evaporates slowly can pile up past a layer. A metal complex's saddle is raised as its reactants are, and any other by the mean of its two sides. There are no hydrogen bonds between unlike species, so NH3 and H2O are hindered too much. In 5678 of our rev-vdW-DF2 calculations of a fragment or a saddle in a layer of another, made after this rule was chosen, the mean rise was 0.52 eV, and 0.80 eV by this rule, whose mean error was 0.50 eV (77% of the rises' mean size). 40% of those layers were of O, CO, Cl or F, and 75% on pure metals. A full layer can jam, since a step's products need their whole size in it, which can give a false lack of growth. Growth can be very sensitive to those sizes: making one residue 7% smaller cut one cycle's a hundredfold, and giving fragments that differ only in H their own sizes, in place of one, moved some onsets by over 200 K, in several functionals alike. The model also assumes that H crowds only H, that bare metal atoms crowd only each other, that a co-reactant's own O, N, halogen, Si, B, Al or Zn species crowd only each other (but for O beside a halide or oxide precursor), and that all the rest crowd each other. In DFT's layers those groups do crowd each other. The assumption stands in for a real layer's defects and for reactions on top of it, so the groups' amounts can add up to more than a real face holds. One further run has a single group."}, "checks_against_measurements": ["This model missed our pass mark against published processes (70% of each outcome right, and temperatures within 50 K, better than guessing their median and 75% in order). So did an earlier version, whose cases guided its changes. It ran at its own doses, on flat faces, and is fitted to no case, but wasn't built blind to any. Growth counted, self-limited or not, at any temperature that the paper tried, unless one foreign solid stayed favoured. The figures are rev-vdW-DF2's. Its new cases are too few for a pass. Of 6 processes that grew the metal, it grew it in 3, but all of those are just old cases with one more dose. In 6 that grew an oxide or a nitride, it grew no metal, but nothing else either. For 7 precursors, its temperatures of decomposition were a mean 219 K from the published ones (42% of the absolute temperature; +162 K with its sign), or 120 K (23%; +40 K) if their carbon can become graphite, against 85 K for guessing their median. Many of the published ones are only upper bounds, and one is disputed. On the old cases, which are no test of the changes, it grew the metal in 19 of the 24 that did (RPBE in 4, and rev-vdW-DF2 in 2 if every adsorbate crowds every other), and wrongly in 3 of the 11 that didn't. It was off by 78 K (16%; +58 K) in 18 lowest reported temperatures of growth, against 47 K for guessing, and by 267 K (50%; +255 K) in 8 of decomposition, or 126 K (24%; +37 K) with graphite, against 86 K. Temperatures outside 50 to 650 °C count as those ends, and without graphite 9 of the 15 precursors didn't decompose below 650 °C. Most of the processes that grew the metal burn the ligands of Ru, Rh or Ir, and none confirms the model's growth from a chloride, or of a silicide or an aluminide.", "Against the tabulated enthalpies of 26 whole reactions of 12 precursors (halides, carbonyls and RuO₄), for each molecule of precursor, the mean absolute error was 1.57 eV (47% of the mean size) in rev-vdW-DF2, 1.59 (47%) in r²SCAN+rVV10, 1.94 (57%) in optB88-vdW and 1.76 (52%) in RPBE. Every one was too far uphill in every method, so the methods' spread doesn't show this error. VASP repeated three of them in all but RPBE, and was a further 0.05 to 0.36 eV uphill (2% to 13% of the error). In rev-vdW-DF2, 93 differences between them of over 0.3 eV (5.1 on average) were 15% off, and 95% had the right sign. So rev-vdW-DF2 missed our pass mark (0.5 eV and 15%). For 3 that burn two precursors' ligands, the mean absolute error was 5.53 eV (8.9% of the mean size) in rev-vdW-DF2, 4.46 (7.1%) in r²SCAN+rVV10, 5.67 (9.1%) in optB88-vdW and 4.88 (7.8%) in RPBE. So rev-vdW-DF2 missed our pass mark (the same).", "Against 15 barriers of small molecules on Ru, Rh, Ir and NiAl, derived from measurements (three are those of functionals that match molecular beams, one of them RPBE), the mean absolute error was 0.41 eV (46% of the mean size) in rev-vdW-DF2, 0.50 (55%) in r²SCAN+rVV10, 0.35 (39%) in optB88-vdW and 0.16 (18%) in RPBE. On average rev-vdW-DF2 put the 7 from the gas 0.56 eV (77%) too low, the 5 splittings on the surface 0.29 eV (31%) too low and the 3 recombinations 0.28 eV (22%) too high. In rev-vdW-DF2, 29 differences between them of over 0.2 eV (0.87 on average) were 58% off, and 86% had the right sign. So rev-vdW-DF2 missed our pass mark (0.2 eV and 25%, with differences under 50% off and 85% right in sign). RPBE met it. Trends between faces are barely tested. No measured case had a halogen, a precursor or a large ligand, or was on Mo or a silicide.", "Against 9 binding energies of H, O and small molecules on Ru, Rh and Ir, derived from measurements, the mean absolute error was 0.33 eV (29% of the mean size) in rev-vdW-DF2, 0.49 (43%) in r²SCAN+rVV10, 0.33 (29%) in optB88-vdW and 0.29 (25%) in RPBE. In rev-vdW-DF2, all of them were too strong. RPBE's error is mostly that of NH₃ and two alkanes, which it binds too weakly or not at all. In rev-vdW-DF2, 7 differences between them of over 0.2 eV (0.61 on average) were 25% off, and 100% had the right sign. So rev-vdW-DF2 missed our pass mark (0.2 eV and 25%, with differences under 50% off and 85% right in sign). Trends between faces are barely tested. No measured case had a halogen, a precursor or a large ligand, or was on Mo or a compound."], "this_network": {"fragments": 38, "steps": {"with a saddle": 40, "with no saddle on their lowest proposed path": 10, "with an estimated top": 8, "dropped, since a fragment of theirs falls apart by itself": 1}, "layers": 10}, "how_steps_are_given": "Each functional's list is the reaction energy and the barrier (electronic, in eV), and log10 of the rate constant per second at 200, 300 and 400 °C. All are for the bare face, and count from reactants that lie apart, so crowding changes them. A rate is the constant times each reactant's coverage, and a landing's is for one site at its dose's pressure. The bonds and the prefactor are rev-vdW-DF2's, and the prefactor goes with the electronic barrier at 300 °C. The lists of fastest steps rank only scissions, chosen transfers and desorption, and not additions or most other reverse steps, which may be faster.", "cycle": {"simulation": "rev-vdW-DF2's at 300 °C", "outcome": "self-limited growth", "its last cycle's balance for each Ru atom, to two figures, without traces but with side reactions, which an endless supply of gas can make huge": "RuCl4(g) + 1.4 Al(CH3)3(g) → Ru(s) + 0.065 Al(CH3)2Cl(g) + 0.15 Al(CH3)Cl2(g) + 1.2 AlCl3(g) + 2 C2H2(g) + 3.9 H2(g)", "doubt": "For its gases to leave at 300 °C, the model's crowding has to weaken their binding: C2H2's by at least 1.2 eV. On a real face they may stay, or react in another way.", "route": "One closed route along that cycle's net flows, for one unit of Ru. Others run beside it, so its net reaction needn't be the balance.", "net": {"reaction": "RuCl4(g) + 4/3 Al(CH3)3(g) → Ru(s) + 4/3 AlCl3(g) + 2 C2H2(g) + 4 H2(g)", "electronic energy, and free energy at 200, 300 and 400 °C with each gas at 1 bar, in eV": {"rev-vdW-DF2": [0.4, -3.02, -3.58, -4.14], "r²SCAN+rVV10": [0.89, -2.54, -3.09, -3.65], "optB88-vdW": [0.42, -3.01, -3.56, -4.13], "RPBE": [0.69, -2.74, -3.3, -3.86]}, "agreement": "The functionals agree on the sign at 300 °C, where they differ by up to 0.49 eV, or 14% of its mean size.", "by_other_methods": {"about": "Enthalpy at 298 K, partly from measurement. The gases and the solid's free atoms are in each method, in Gaussians, with rev-vdW-DF2's vibrations. The atoms condense by their elements' measured enthalpies of sublimation (CRC Handbook, 2000), and a compound forms from its elements in rev-vdW-DF2. It has no spin–orbit coupling, whose lowering of a heavy atom would put deposition further downhill. No rate or simulation uses it. Against the tabulated enthalpies of 12 reductions of gaseous halides and oxides by H₂, the mean absolute error was 0.46 eV (20% of the mean size) in ωB97M-V, 0.55 (23%) in ωB97M(2) and 0.35 (15%) in CCSD(T). So ωB97M-V missed our pass mark (0.5 eV and 15%). On the 26 reactions by which the slabs' methods were checked, the mean absolute error was 0.72 eV (21% of the mean size) in ωB97M-V, 0.85 (25%) in ωB97M(2) and 0.32 (9.4%) in CCSD(T). On the 3 that burn ligands, the mean absolute error was 1.68 eV (2.7% of the mean size) in ωB97M-V, 1.68 (2.7%) in ωB97M(2) and 0.32 (2.1%) in CCSD(T) (on the 1 that gave a value). No scored case had Rh or Ir.", "enthalpy_at_25_°C_eV": {"CCSD(T)": -1.55, "ωB97M-V": -1.21, "ωB97M(2)": -0.93}}}, "doses": [{"dose": "RuCl4", "sum": "RuCl4(g) + 4/3 Al* → Ru(s) + 4/3 AlCl3(g)", "steps": [{"step": "RuCl4(g) → RuCl4*", "rev-vdW-DF2": [-6.16, 0.0, 3.7, 3.7, 3.6], "r²SCAN+rVV10": [-6.74, 0.0, 3.3, 3.7, 3.6], "optB88-vdW": [-6.04, 0.0, 3.7, 3.7, 3.6], "RPBE": [-3.91, 0.0, 3.7, 3.7, 3.6]}, {"step": "RuCl4* → RuCl3* + Cl*, with no saddle by assumption", "note": "Many starts of RuCl4* fell apart as they relaxed on the learned potential PET-MAD, so the simulation lets it split and rejoin with no saddle, beside any path that has one. DFT didn't test that.", "reaction_energy_eV": {"rev-vdW-DF2": -0.07, "r²SCAN+rVV10": 0.03, "optB88-vdW": -0.04, "RPBE": -0.12}}, {"step": "RuCl3* → RuCl2* + Cl*", "note": "Its lowest proposed path had no saddle. Any further barrier is the height of a pose on that path over the lowest one.", "rev-vdW-DF2": [-0.9, 0.0, 13.0, 13.0, 12.9], "r²SCAN+rVV10": [-1.03, 0.0, 13.0, 13.1, 13.1], "optB88-vdW": [-0.86, 0.0, 13.0, 12.9, 12.8], "RPBE": [-0.96, 0.0, 12.9, 12.8, 12.7], "log10_prefactor": 13.0}, {"step": "RuCl2* → RuCl* + Cl*", "rev-vdW-DF2": [-0.32, 0.3, 9.5, 10.0, 10.4], "r²SCAN+rVV10": [-0.29, 0.32, 9.3, 9.9, 10.3], "optB88-vdW": [-0.29, 0.33, 9.2, 9.8, 10.2], "RPBE": [-0.48, 0.38, 8.6, 9.3, 9.8], "bonds_at_the_saddle": "Ru–Cl 3.02 Å", "log10_prefactor": 12.7}, {"step": "RuCl* → Ru* + Cl*", "rev-vdW-DF2": [-0.14, 0.43, 7.8, 8.6, 9.1], "r²SCAN+rVV10": [0.39, 8.2, 8.9, 9.4], "optB88-vdW": [-0.07, 0.47, 7.3, 8.2, 8.8], "RPBE": [0.21, 0.77, 4.1, 5.5, 6.5], "bonds_at_the_saddle": "Ru–Cl 2.69 Å", "log10_prefactor": 12.3}, {"step": "Al* + Cl* → AlCl*", "times": "4/3", "rev-vdW-DF2": [-0.09, 0.47, 8.1, 9.0, 9.6], "r²SCAN+rVV10": [-0.08, 0.52, 7.6, 8.6, 9.2], "optB88-vdW": [-0.19, 0.43, 8.6, 9.3, 9.9], "RPBE": [-0.59, 0.37, 9.1, 9.8, 10.3], "bonds_at_the_saddle": "Al–Cl 2.66 Å", "log10_prefactor": 13.1}, {"step": "AlCl* + Cl* → AlCl2*", "times": "4/3", "rev-vdW-DF2": [0.47, 0.52, 7.2, 8.2, 8.9], "r²SCAN+rVV10": [0.49, 0.53, 7.1, 8.1, 8.8], "optB88-vdW": [0.39, 0.46, 7.9, 8.7, 9.3], "RPBE": [0.34, 0.43, 8.2, 9.0, 9.5], "bonds_at_the_saddle": "Al–Cl 2.49 Å", "log10_prefactor": 12.7}, {"step": "AlCl2* + Cl* → AlCl3*", "times": "4/3", "note": "Its lowest proposed path had no saddle. Any further barrier is the height of a pose on that path over the lowest one.", "rev-vdW-DF2": [0.38, 0.38, 8.9, 9.7, 10.3], "r²SCAN+rVV10": [0.37, 0.37, 9.0, 9.7, 10.1], "optB88-vdW": [0.29, 0.29, 9.8, 10.3, 10.6], "RPBE": [0.29, 0.3, 9.3, 9.9, 10.2], "log10_prefactor": 13.0}, {"step": "AlCl3* → AlCl3(g)", "times": "4/3", "rev-vdW-DF2": [2.33, 2.33, -7.7, -3.6, -0.7], "r²SCAN+rVV10": [2.68, 2.68, -11.5, -6.7, -3.4], "optB88-vdW": [2.3, 2.3, -7.5, -3.4, -0.6], "RPBE": [1.16, 1.16, 4.7, 6.6, 8.0], "log10_prefactor": 16.9}, {"step": "Ru* → Ru(s)", "reaction_energy_eV": {"rev-vdW-DF2": -1.34, "r²SCAN+rVV10": -1.37, "optB88-vdW": -1.26, "RPBE": -1.24}}]}, {"dose": "Al(CH3)3", "sum": "4/3 Al(CH3)3(g) → 4/3 Al* + 2 C2H2(g) + 4 H2(g)", "steps": [{"step": "Al(CH3)3(g) → Al(CH3)3*", "times": "4/3", "rev-vdW-DF2": [-1.86, 0.0, 5.0, 4.9, 4.9], "r²SCAN+rVV10": [-2.34, 0.0, 5.0, 4.9, 4.9], "optB88-vdW": [-1.74, 0.0, 5.0, 4.9, 4.9], "RPBE": [-0.36, 0.0, 3.2, 2.6, 2.3]}, {"step": "Al(CH3)3* → Al(CH3)2* + CH3*", "times": "4/3", "note": "Its lowest proposed path had no saddle. Any further barrier is the height of a pose on that path over the lowest one. In DFT further bonds parted beyond its top.", "rev-vdW-DF2": [-0.64, 0.0, 13.0, 13.1, 13.1], "r²SCAN+rVV10": [-0.53, 0.0, 13.0, 13.1, 13.1], "optB88-vdW": [-0.56, 0.0, 13.0, 13.1, 13.1], "RPBE": [-0.73, 0.0, 13.0, 13.1, 13.1], "log10_prefactor": 13.1}, {"step": "Al(CH3)2* → Al(CH3)* + CH3*", "times": "4/3", "note": "Its lowest proposed path had no saddle. Any further barrier is the height of a pose on that path over the lowest one.", "rev-vdW-DF2": [-0.6, 0.0, 13.0, 13.1, 13.1], "r²SCAN+rVV10": [-0.62, 0.0, 13.0, 13.1, 13.1], "optB88-vdW": [-0.5, 0.0, 13.0, 13.1, 13.1], "RPBE": [-0.48, 0.0, 13.0, 13.1, 13.1], "log10_prefactor": 13.1}, {"step": "Al(CH3)* → Al* + CH3*", "times": "4/3", "rev-vdW-DF2": [0.19, 0.79, 3.5, 4.9, 5.9], "r²SCAN+rVV10": [0.16, 0.79, 3.6, 5.0, 5.9], "optB88-vdW": [0.33, 0.87, 2.7, 4.2, 5.3], "RPBE": [0.72, 1.21, -1.0, 1.2, 2.7], "bonds_at_the_saddle": "Al–C 2.50 Å", "log10_prefactor": 11.9}, {"step": "CH3* → CH2* + H*", "times": "4", "rev-vdW-DF2": [-0.19, 0.44, 9.4, 10.0, 10.5], "r²SCAN+rVV10": [-0.24, 0.43, 9.4, 10.0, 10.5], "optB88-vdW": [-0.13, 0.49, 8.8, 9.6, 10.1], "RPBE": [-0.12, 0.48, 8.9, 9.6, 10.1], "bonds_at_the_saddle": "C–H 1.59 Å", "log10_prefactor": 13.8}, {"step": "CH2* → CH* + H*", "times": "4", "rev-vdW-DF2": [-0.59, 0.07, 12.9, 12.9, 13.0], "r²SCAN+rVV10": [-0.65, 0.06, 13.0, 13.0, 13.0], "optB88-vdW": [-0.57, 0.08, 12.7, 12.8, 12.8], "RPBE": [-0.55, 0.07, 12.8, 12.9, 12.9], "bonds_at_the_saddle": "C–H 1.50 Å", "log10_prefactor": 13.5}, {"step": "2 CH* → C2H2*", "times": "2", "rev-vdW-DF2": [0.42, 1.22, -0.2, 2.1, 3.7], "r²SCAN+rVV10": [0.53, 1.34, -1.6, 1.0, 2.7], "optB88-vdW": [0.45, 1.23, -0.4, 2.0, 3.6], "RPBE": [0.38, 1.17, 0.3, 2.5, 4.1], "bonds_at_the_saddle": "C–C 2.09 Å", "log10_prefactor": 12.8}, {"step": "C2H2* → C2H2(g)", "times": "2", "rev-vdW-DF2": [3.22, 3.22, -17.1, -11.2, -7.1], "r²SCAN+rVV10": [3.5, 3.5, -20.1, -13.7, -9.2], "optB88-vdW": [3.0, 3.0, -14.8, -9.3, -5.5], "RPBE": [2.42, 2.42, -8.7, -4.2, -1.1], "log10_prefactor": 17.1}, {"step": "2 H* → H2*, with no saddle by assumption", "times": "4", "note": "Many starts of H2* fell apart as they relaxed on the learned potential PET-MAD, so the simulation lets it split and rejoin with no saddle, beside any path that has one. DFT didn't test that.", "reaction_energy_eV": {"rev-vdW-DF2": 0.71, "r²SCAN+rVV10": 0.77, "optB88-vdW": 0.67, "RPBE": 0.66}}, {"step": "H2* → H2(g)", "times": "4", "rev-vdW-DF2": [0.52, 0.52, 9.1, 9.9, 10.5], "r²SCAN+rVV10": [0.69, 0.69, 7.3, 8.5, 9.3], "optB88-vdW": [0.44, 0.44, 9.9, 10.6, 11.1], "RPBE": [0.28, 0.28, 11.6, 12.0, 12.3], "log10_prefactor": 14.5}]}]}, "competing_reactions": {"fastest_steps_of_each_reactant_and_ligand": {"RuCl4*": [{"step": "RuCl4* → RuCl3* + Cl*, with no saddle by assumption", "values": "as above"}, {"step": "RuCl4* + Al(CH3)3* → Al(CH3)3Cl* + RuCl3*", "note": "Its top isn't a converged saddle, but is held where a learned potential's was.", "rev-vdW-DF2": [-0.34, 10.8, 11.2, 11.4], "r²SCAN+rVV10": [-0.16, 0.19, 10.7, 11.1, 11.4], "optB88-vdW": [-0.29, 0.21, 10.6, 11.0, 11.3], "RPBE": [-0.44, 0.25, 10.1, 10.6, 10.9], "log10_prefactor": 12.8}, {"step": "RuCl4* → RuCl3* + Cl*", "note": "In DFT further bonds parted beyond its top.", "rev-vdW-DF2": [-0.07, 0.25, 10.5, 11.0, 11.3], "r²SCAN+rVV10": [0.03, 0.3, 10.0, 10.5, 10.9], "optB88-vdW": [-0.04, 0.27, 10.3, 10.8, 11.1], "RPBE": [-0.12, 0.28, 10.2, 10.7, 11.1], "bonds_at_the_saddle": "Ru–Cl 3.30 Å", "log10_prefactor": 13.2}, {"step": "RuCl4* → RuCl4(g)", "rev-vdW-DF2": [6.16, 6.16, -46.6, -35.3, -27.4], "r²SCAN+rVV10": [6.74, 6.74, -52.7, -40.4, -31.8], "optB88-vdW": [6.04, 6.04, -45.3, -34.3, -26.5], "RPBE": [3.91, 3.91, -22.6, -15.5, -10.6], "log10_prefactor": 18.9}], "Al(CH3)3*": [{"step": "Al(CH3)3* → Al(CH3)2* + CH3*", "values": "as above"}, {"step": "RuCl4* + Al(CH3)3* → Al(CH3)3Cl* + RuCl3*", "values": "as above"}, {"step": "Al(CH3)3* → Al(CH3)3(g)", "rev-vdW-DF2": [1.86, 1.86, -1.2, 2.2, 4.5], "r²SCAN+rVV10": [2.34, 2.34, -6.3, -2.0, 1.0], "optB88-vdW": [1.74, 1.74, 0.1, 3.3, 5.5], "RPBE": [0.36, 0.36, 13.0, 13.1, 13.1], "log10_prefactor": 18.5}], "CH3*": [{"step": "CH3* → CH2* + H*", "values": "as above"}, {"step": "CH3* → CH3(g)", "rev-vdW-DF2": [2.48, 2.48, -9.2, -4.7, -1.6], "r²SCAN+rVV10": [2.46, 2.46, -9.0, -4.5, -1.4], "optB88-vdW": [2.33, 2.33, -7.6, -3.4, -0.5], "RPBE": [1.78, 1.78, -1.7, 1.5, 3.7], "log10_prefactor": 17.1}]}, "the_precursor_alone": {"about": "One dose and purge of the precursor on the clean face at 400 °C, in rev-vdW-DF2's simulation.", "gases_given_off_less_taken_up_per_nm2": {"Cl2(g)": 74, "RuCl4(g)": -39, "RuCl3(g)": 0.03, "Cl(g)": 0.0052}, "left_on_each_nm2": {"Cl*": 7.8}, "doubt": "For its gases to leave at 400 °C, the model's crowding has to weaken their binding: Cl2's by at least 2.9 eV. On a real face they may stay, or react in another way.", "one_of_its_routes": "RuCl4(g) → Ru(s) + 2 Cl2(g)", "steps": [{"step": "RuCl4(g) → RuCl4*", "values": "as above"}, {"step": "RuCl4* → RuCl3* + Cl*, with no saddle by assumption", "values": "as above"}, {"step": "RuCl3* → RuCl2* + Cl*", "values": "as above"}, {"step": "RuCl2* → RuCl* + Cl*", "values": "as above"}, {"step": "RuCl* → Ru* + Cl*", "values": "as above"}, {"step": "2 Cl* → Cl2(g)", "times": "2", "note": "No minimum was found for Cl2*, whose pieces stand for it.", "rev-vdW-DF2": [5.22, 5.22, -38.9, -29.4, -22.7], "r²SCAN+rVV10": [5.78, 5.78, -44.9, -34.3, -26.9], "optB88-vdW": [5.14, 5.14, -38.1, -28.7, -22.1], "RPBE": [4.19, 4.19, -28.0, -20.4, -15.0], "log10_prefactor": 16.5}, {"step": "Ru* → Ru(s)", "values": "as above"}]}, "by_thermodynamics": {"about": "Each reactant's most favourable overall reaction by itself or with the film, whatever its rate, among the calculated solids and this network's gases, by rev-vdW-DF2's free energy at 300 °C.", "RuCl4": {"reaction": "RuCl4(g) → 1/2 [RuCl4]2(g)", "electronic energy, and free energy at 200, 300 and 400 °C with each gas at 1 bar, in eV": {"rev-vdW-DF2": [-0.55, -0.12, -0.04, 0.04], "r²SCAN+rVV10": [-0.65, -0.22, -0.14, -0.06], "optB88-vdW": [-0.56, -0.13, -0.04, 0.04], "RPBE": [-0.13, 0.3, 0.38, 0.46]}, "agreement": "The functionals disagree on the sign at 300 °C, where they differ by up to 0.52 eV, or 347% of its mean size."}, "Al(CH3)3": {"reaction": "Ru(s) + Al(CH3)3(g) → RuAl(s) + 3/4 C(s) + 9/4 CH4(g)", "electronic energy, and free energy at 200, 300 and 400 °C with each gas at 1 bar, in eV": {"rev-vdW-DF2": [-2.53, -2.86, -2.93, -2.99], "r²SCAN+rVV10": [-2.71, -3.04, -3.11, -3.17], "optB88-vdW": [-2.4, -2.73, -2.8, -2.86], "RPBE": [-2.41, -2.74, -2.81, -2.88]}, "agreement": "The functionals agree on the sign at 300 °C, where they differ by up to 0.31 eV, or 11% of its mean size."}}, "decomposition_in_the_gas": {"method": "Single points in Gaussian bases in our DFT code, on PBE0-D3(BJ) structures, for the single steps that a search with the learned potential OrbMol-v2 found likeliest. Saddles have transition-state theory's rates, and bonds that break without one a ceiling, from rejoining at every collision. The rates are for 10 Pa of the vapour in 100 Pa of N2, and are forward ones alone, so less is lost where the products rejoin. Surfaces, chains and routes of several steps aren't counted, and can be far faster. Against 5 measured rates of silanes' and aluminium alkyls' eliminations at high pressure, the rates were off by a mean factor of 18.1 in ωB97M-V, 19.8 in PBE0-D3(BJ) and 86.0 in r²SCAN-D4. As free-energy barriers, in ωB97M-V, 8 differences between them of over 0.2 eV (0.68 on average) were 29% off, and 100% had the right sign. So ωB97M-V missed our pass mark (tenfold, with differences under 50% off and 85% right in sign). No transition metal's rate was checked, nor the slowing at low pressure. These rates aren't in the simulation.", "RuCl4": {"fastest_at_400_°C": "RuCl4 → RuCl3 + Cl", "doubts": ["Some of these results are doubtful; see the notes after them."], "log10 of a ceiling on the calculated channels' forward rate per second at 200, 300 and 400 °C": {"ωB97M-V": [-10.2, -6.2, -3.5], "PBE0-D3(BJ)": [-10.6, -6.5, -3.8], "r²SCAN-D4": [-12.3, -7.9, -4.9], "ωB97M(2)": [-12.5, -8.1, -5.0], "CCSD(T)": [-9.8, -5.9, -3.2]}, "notes_on_the_results": {"doubts": ["The fastest channel, RuCl4 → RuCl3 + Cl, needs a change of spin, so its real rate may be lower by many powers of ten."]}}, "Al(CH3)3": {"fastest_at_400_°C": "Al(CH3)3 → Al(CH3)2 + CH3", "log10 of a ceiling on the calculated channels' forward rate per second at 200, 300 and 400 °C": {"ωB97M-V": [-21.6, -14.8, -9.9], "PBE0-D3(BJ)": [-18.9, -12.6, -8.1], "r²SCAN-D4": [-17.6, -11.4, -7.1], "ωB97M(2)": [-21.1, -14.3, -9.6], "CCSD(T)": [-20.3, -13.7, -9.0]}}}}, "simulated_growth": {"about": "Simulated every 25 °C. Growth is the metal's atoms a nm² in the last cycle, and counts from 0.15. It's unlimited, as in chemical vapour deposition, if it's over 30 or if a dose of the precursor by itself still deposits over a quarter as much after 200 to 1,900 s of it, on the shared steps, which lack any traps or routes that this cycle's add. That deposit may then still be changing, by tenfold or more. What one reactant deposits otherwise is named at about that share, and etching is a net loss of the metal. Such rates assume an endless supply of gas. Self-limited growth needn't be saturated, since the cycle may clear the residues that stop a reactant by itself. A window is where growth is self-limited, the metal's share of the deposit is within 9 at.% of the film's, the precursor doesn't go on depositing with its residues, and no foreign solid is named. One is named only if it's favoured at the end of every dose (in unlimited growth, of the precursor's), among the elements and the incomplete set of compounds, nearly all binary, that were calculated. The face also has to hold over one atom a nm² of each of its foreign elements, even if only in whole ligands, so a solid may be favoured within a window too. Of several, the one that gains most for each of its atoms is named, though another may be more stable. Where the cycles swing, and no solid passes that test in all of them, one that passes it in over half of them is named. Wherever growth passed those tests as self-limited, up to five cycles were also run with the precursor's dose 100 times as long, and likewise with that of any co-reactant with Al or Zn. The precursor's part of a deposit is its metal, and that co-reactant's is all the rest. Unless that part was then under 4.5 atoms a nm², or under 7.5 times the usual growth, whole runs followed with the dose 10 and 100 times as long, and one that swings gives its mean. A rise from one length to the next is steep if each usual dose's length adds over 0.15 atoms a nm², and over a quarter of the usual growth. Growth doesn't count as self-limited where that part passes 45 atoms a nm² (80 for the precursor on a metal, with a co-reactant of Si or B, or with one of Al or Zn where the precursor alone deposits under 0.15) with or after a steep rise, even if it then levels off. Where the hundredfold dose gave under 45, but over 13.5 and over 22.5 times the usual growth, a dose 1,000 times as long was run too, which counts only if its own rise is steep. All those runs start from the clean face, which a longer dose can poison sooner, so a rise can be missed. The amounts are given up to 400 °C, and not for the further runs. All four functionals put every checked deposition from a halide, a carbonyl or RuO4 too far uphill, by about half of its enthalpy's mean size, so a lack of growth, or etching, may be false even where they agree.", "doubt": "RuCl3 (which is assumed to be as volatile as RuI3) leaves as fast as its vapour pressure in the model allows at 400 to 600 °C in rev-vdW-DF2; 350 to 600 °C in r²SCAN+rVV10; 425 to 650 °C in optB88-vdW. That rate is an upper bound, and the pressure can be several powers of ten off, so any etching, onset or end of growth there is unsure. Each functional takes free RuCl4 at its own lowest spin, with 0 unpaired electrons in rev-vdW-DF2, but 4 in r²SCAN+rVV10. On the face they all began from rev-vdW-DF2's spin, so one that favours another may bind it too weakly, by up to several tenths of an eV. At 175 °C in r²SCAN+rVV10 the cycles don't settle, but swing, and their mean is given. Such swings need the model's uniform layer, and may not be real. Whether rev-vdW-DF2 has a window rests on which adsorbates are assumed to crowd each other.", "rev-vdW-DF2": {"outcomes": {"50 to 100 °C": "no growth of Ru, with solid C favoured", "125 to 200 °C": "self-limited growth, with solid C favoured", "225 to 350 °C": "self-limited growth", "375 °C": "unlimited growth, with solid C favoured", "400 °C": "unlimited growth, with solid C favoured; the co-reactant by itself, from the clean face, goes on depositing its own metal", "425 to 650 °C": "unlimited growth, off the film's composition, with solid C favoured; the co-reactant by itself, from the clean face, goes on depositing its own metal"}, "°C": [100, 150, 200, 250, 300, 350, 400], "Ru in a cycle": [0.1, 1.2, 15, 20, 21, 25, 59], "Al in a cycle": [0, 0, 0, 0, 0, 0, 1.6], "Ru from the precursor alone": [0, 0, 0.057, 0.77, 2.0, 5.7, 37], "atoms from Al(CH3)3 alone, in one dose after a long exposure of the clean face": [0, 0, 0, 0.017, 0.25, 2.4, 16], "atoms a nm² in a cycle with longer doses of RuCl4": {"350 °C": {"times as long": [1, 10, 100], "Ru": [25, 64, 450]}}, "atoms a nm² in a cycle with longer doses of Al(CH3)3": {"350 °C": {"times as long": [1, 10, 100], "Ru": [25, 29, 29], "Al": [0, 8.2, 210]}}, "at_100_°C_where_the_cycles_give_no_growth": {"left_on_each_nm2": {"CH*": 16, "H*": 2.7, "Al(CH3)Cl2*": 2.5, "Al(CH3)*": 0.77}}}, "r²SCAN+rVV10": {"outcomes": {"50 to 125 °C": "no growth of Ru, with solid C favoured", "150 to 250 °C": "self-limited growth, with solid C favoured", "275 to 375 °C": "self-limited growth", "400 °C": "growth; the deposit rises steeply with a longer dose of Al(CH3)3, to several layers", "425 °C": "growth, off the film's composition; the co-reactant by itself, from the clean face, goes on depositing its own metal", "450 °C": "growth, off the film's composition, with solid C favoured; the co-reactant by itself, from the clean face, goes on depositing its own metal", "475 to 650 °C": "unlimited growth, off the film's composition, with solid C favoured; the co-reactant by itself, from the clean face, goes on depositing its own metal"}, "°C": [100, 150, 200, 250, 300, 350, 400], "Ru in a cycle": [0.0055, 0.19, 8.7, 19, 21, 21, 25], "Ru from the precursor alone": [0, 0, 0, 0.027, 0.44, 1.6, 2.3], "atoms from Al(CH3)3 alone, in one dose after a long exposure of the clean face": [0, 0, 0, 0, 0.071, 0.71, 5.5], "atoms a nm² in a cycle with longer doses of RuCl4": {"150 °C": {"times as long": [1, 10, 100], "Ru": [0.19, 1.5, 5.6]}}, "atoms a nm² in a cycle with longer doses of Al(CH3)3": {"400 °C": {"times as long": [1, 10, 100], "Ru": [25, 27, 27], "Al": [0, 54, 660]}}, "still_changing_in_the_last_cycle": "75 °C", "where_the_layer_swings_from_cycle_to_cycle_so_that_the_last_ones'_mean_is_given": "175 °C", "at_125_°C_where_the_cycles_give_no_growth": {"left_on_each_nm2": {"CH*": 16, "AlCl*": 7.6, "H*": 4.0, "Al(CH3)*": 0.35}}}, "optB88-vdW": {"outcomes": {"50 to 75 °C": "no growth of Ru, with solid C favoured", "100 to 200 °C": "self-limited growth, with solid C favoured", "225 to 300 °C": "self-limited growth", "325 to 350 °C": "self-limited growth, with solid C favoured", "375 °C": "unlimited growth, with solid C favoured", "400 °C": "unlimited growth, with solid C favoured; the co-reactant by itself, from the clean face, goes on depositing its own metal", "425 to 650 °C": "unlimited growth, off the film's composition, with solid C favoured; the co-reactant by itself, from the clean face, goes on depositing its own metal"}, "°C": [100, 150, 200, 250, 300, 350, 400], "Ru in a cycle": [0.16, 3.7, 19, 20, 20, 23, 42], "Ru from the precursor alone": [0, 0, 0.038, 0.6, 1.8, 3.7, 22], "atoms from Al(CH3)3 alone, in one dose after a long exposure of the clean face": [0, 0, 0, 0.023, 0.29, 2.3, 13], "atoms a nm² in a cycle with longer doses of RuCl4": {"350 °C": {"times as long": [1, 10, 100], "Ru": [23, 44, 260]}}, "atoms a nm² in a cycle with longer doses of Al(CH3)3": {"350 °C": {"times as long": [1, 10, 100], "Ru": [23, 27, 27], "Al": [0, 6.6, 200]}}, "still_changing_in_the_last_cycle": "100 °C", "at_75_°C_where_the_cycles_give_no_growth": {"left_on_each_nm2": {"CH*": 16, "Al(CH3)3Cl*": 2.3, "H*": 0.62, "Al(CH3)*": 0.1}, "most_limiting_step": "2 CH* → C2H2*, in the dose and purge of Al(CH3)3. Its barrier on the bare face is 1.23 eV. Made ten times faster both ways, it raises the growth a few cycles later from 0.0094 to 0.053, the most of 14 tried that pile up no residue. Over the last 20 of 200 more cycles the mean growth is 0.053 with that haste, and 0.01 without."}}, "RPBE": {"outcomes": {"50 to 75 °C": "no growth of Ru, with solid C favoured", "100 to 475 °C": "self-limited growth, with solid C favoured", "500 to 525 °C": "unlimited growth, with solid C favoured; the co-reactant by itself, from the clean face, goes on depositing its own metal", "550 to 575 °C": "unlimited growth, off the film's composition, with solid C favoured; the co-reactant by itself, from the clean face, goes on depositing its own metal", "600 °C": "unlimited growth, off the film's composition, with solid C favoured", "625 to 650 °C": "unlimited growth, with solid C favoured"}, "°C": [100, 150, 200, 250, 300, 350, 400], "Ru in a cycle": [0.43, 3.5, 6.5, 14, 15, 17, 17], "Ru from the precursor alone": [0, 0, 0, 0, 0, 0, 0.062], "atoms from Al(CH3)3 alone, in one dose after a long exposure of the clean face": [0, 0, 0, 0, 0.01, 0.077, 0.43], "at_75_°C_where_the_cycles_give_no_growth": {"left_on_each_nm2": {"CH*": 14, "Al(CH3)3Cl*": 2.3}, "most_limiting_step": "2 CH* → C2H2*, in the dose and purge of Al(CH3)3. Its barrier on the bare face is 1.17 eV. Made ten times faster both ways, it raises the growth a few cycles later from 0.0006 to 0.14, the most of 22 tried that pile up no residue. Over the last 20 of 200 more cycles the mean growth is 0.14 with that haste, and 0.0006 without."}}, "rev-vdW-DF2, if every adsorbate crowds every other": {"50 to 200 °C": "no growth of Ru", "225 to 425 °C": "unlimited growth", "450 to 550 °C": "unlimited growth, with solid C favoured", "575 to 650 °C": "unlimited growth"}, "rev-vdW-DF2, if a metal atom can join or leave the film with one halogen, as at a kink": {"50 to 100 °C": "no growth of Ru, with solid C favoured", "125 to 200 °C": "self-limited growth, with solid C favoured", "225 to 300 °C": "self-limited growth", "325 to 350 °C": "unlimited growth", "375 to 450 °C": "unlimited growth, with solid C favoured", "475 to 575 °C": "unlimited growth, off the film's composition, with solid C favoured", "600 to 650 °C": "unlimited growth, off the film's composition, with solid C favoured; the co-reactant by itself, from the clean face, goes on depositing its own metal"}}, "one_simulated_cycle": {"about": "Cycle 3 of rev-vdW-DF2's simulation at 300 °C, on each nm². Only the largest amounts are given.", "doses": [{"dose": "RuCl4", "gases_given_off_less_taken_up": {"AlCl3(g)": 22, "RuCl4(g)": -21, "C2H2(g)": 11, "H2(g)": 4.4, "Cl2(g)": 0.72, "CH3(g)": 0.22, "CH4(g)": 0.19}, "left_after_its_purge": {"Cl*": 8.1, "AlCl3*": 2.9, "RuCl4*": 0.085}}, {"dose": "Al(CH3)3", "gases_given_off_less_taken_up": {"H2(g)": 76, "C2H2(g)": 30, "Al(CH3)3(g)": -29, "AlCl3(g)": 3.1, "Al(CH3)Cl2(g)": 3.1, "Al(CH3)2Cl(g)": 1.4, "CH4(g)": 0.12}, "left_after_its_purge": {"Al*": 16, "Al(CH3)*": 8.6, "CH*": 3.3, "CHC*": 2.8, "C2*": 2.2, "AlCl*": 0.17}}]}, "simulated_window_up_to_400_°C": {"rev-vdW-DF2": "225 to 350 °C", "r²SCAN+rVV10": "275 to 375 °C", "optB88-vdW": "225 to 300 °C", "RPBE": "none", "agreement": "The functionals disagree on whether there is one.", "rev-vdW-DF2, if every adsorbate crowds every other": "none", "rev-vdW-DF2, if a metal atom can join or leave the film with one halogen, as at a kink": "225 to 300 °C", "solids_within_a_cycle": "At 300 °C rev-vdW-DF2 favours solid C after Al(CH3)3, by 1.15 eV an atom. The model keeps such atoms on top, for another dose to remove, so a real film may be less pure, or that solid.", "self-limited growth, without the window's other conditions": {"rev-vdW-DF2": "125 to 350 °C", "r²SCAN+rVV10": "150 to 375 °C", "optB88-vdW": "100 to 350 °C", "RPBE": "100 to 400 °C"}}}